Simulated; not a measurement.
{"formula": "Hf2FeGe", "space_group": "P2_1/m", "property": "magnetic ground state among collinear orders", "method": {"name": "r²SCAN", "program": "dft", "known_error": "On metals of V to Ni other than oxides and halides in our tests, it told rightly whether a magnet has a net moment or is an antiferromagnet in 82 of 96, made strong magnets' net moments 14% too large on average, and gave moments to 13 of 22 that have no magnetic order. Its competing phases and elements may have used any of our builds. Put on one zero, their energies agreed within 0.13 meV per atom in nine of ten, but about one magnetic run in fifty ended in another state."}, "notes": ["The moments are spins alone, and a site's is that within a sphere whose radius is about 0.4 of its atom's shortest bond.", "A label such as Hf1 counts that element's sites, in the structure's order.", "The values with spin–orbit coupling rest on a further run, with no atom moved and the spins started along c. All the others leave it out.", "r²SCAN puts the magnetic metals Cr, Fe and Co too low in energy beside many of their compounds, so one that has been made can seem unstable, most of all where that element is among its competing phases.", "Plain r²SCAN's moments in the antiferromagnetic metals that we tested were about right where the measured ones are large, but 1 to 2 μB too high where those are about 2 μB or less. Plain r²SCAN also gives moments, small or large, to many metals that have no magnetic order."], "caution": "Some of these results are doubtful; see the notes after them.", "values": {"magnetic_order": "antiferromagnetic", "kind_of_order_is_decided_in_this_method": true, "net_moment_μB_per_formula_unit": 0.0, "site_moments_μB": {"Hf1": [0.13, -0.13], "Fe": [2.05, -2.05]}, "with_spin_orbit": {"sizes_of_spin_moments_μB": {"Fe": 2.05}}, "without_it_on_the_same_k_points": {"sizes_of_spin_moments_μB": {"Fe": 2.05}}, "list_of_orders": [{"order": "the ground state's order (spins opposed in none of the Fe–Fe pairs at 3.97 Å, all at 4.26 Å, all at 4.34 Å and all at 4.37 Å)", "energy_meV_per_magnetic_atom": -164}, {"order": "spins opposed in none of the Fe–Fe pairs at 3.97 Å, all at 4.26 Å, all at 4.34 Å and none at 4.37 Å", "energy_meV_per_magnetic_atom": -95}, {"order": "spins opposed in none of the Fe–Fe pairs at 3.97 Å, none at 4.26 Å, all at 4.34 Å and none at 4.37 Å", "energy_meV_per_magnetic_atom": -89}, {"order": "spins opposed in all of the Fe–Fe pairs at 3.97 Å, half at 4.26 Å, half at 4.34 Å and half at 4.37 Å", "energy_meV_per_magnetic_atom": -86}, {"order": "parallel spins (1.6 μB on Fe)", "energy_meV_per_magnetic_atom": 0}]}, "structure": {"cell": {"a": 5.396, "b": 3.968, "c": 7.225, "beta": 115.18}, "sites": [["Hf", "2e", 0.2012, 0.25, 0.4127], ["Hf", "2e", 0.7403, 0.25, 0.9375], ["Fe", "2e", 0.1262, 0.25, 0.7867], ["Ge", "2e", 0.6321, 0.25, 0.2876]], "relaxed_in": "r²SCAN", "starting_structure": "a guess, made by putting other elements into a structure that a learned potential had relaxed, and scaling its cell"}, "ground_state": {"method": "r²SCAN", "program": "dft", "energy_above_hull_meV_per_atom": 140}, "notes_on_the_results": {"notes": ["By their coarse meshes of k-points, the list's energies can be several meV off.", "Spins are parallel out to 3.97 Å, and opposed in all of the Fe–Fe pairs at 4.26 Å and in all at 4.34 Å. The spins form alternating (001) layers, 2.8 to 3.7 Å apart.", "This is the lowest state found from 28 collinear starts. The list's distances and energies, per Fe, are from rougher runs with fewer k-points, on one structure close to the final one. With the two compared states relaxed and with the full k-points, this state lies 124 meV per Fe below parallel spins. The list leaves out further states, from −85 up."]}}